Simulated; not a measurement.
{"material": "amorphous Ga₀.₈Al₀.₂O₁.₅ on monolayer MoTe₂", "family": "amorphous insulators on monolayer channels", "design": {"channel": "MoTe2", "host": "Ga", "guest": "Al", "share": 0.2, "nitrogen": 0}, "what": "one periodic stack of amorphous Ga₀.₈Al₀.₂O₁.₅ and monolayer MoTe₂, with two interfaces", "formula": "Al14Ga56Mo12H8O109Te24", "method": "A stack is periodic, with one perfect trigonal prismatic sheet of 12 formula units between the two faces of a film of the insulator. The film was melted and quenched alone by the learned potential PET-MAD, with every mass set to 25 u, and four hydrogens on each face, which extra anions balance (two H₂O in an oxide). Restraints kept it within 21 Å, the anions apart, and each hydrogen on an anion near its face. That potential, with D3's dispersion, laid the sheet on the film and set the stack's height. Then r²SCAN+rVV10 relaxed its atoms for up to about eight steps at Γ, and r²SCAN at one other k-point lined up the sheet and the film's middle by the potentials at their atoms. The insulator's edges are medians over 6 cells of the glass alone, which PET-MAD quenched and r²SCAN relaxed. They are from PBE0 with 1/ε∞ of exact exchange, in one snapshot of PET-MAD's zero-point and 300 K vibrations. The sheet is cut from the 2H crystal, as r²SCAN+rVV10 relaxes that. Its edges are the free sheet's in HSE06, each moved as spin–orbit coupling moves r²SCAN's. The code is our DFT code, but for the crystal, the spin–orbit shifts and the glass's ε∞, which are VASP's.", "check_against_measurements": {"summary": "This method failed its check, against 20 barriers for holes by photoemission on MoS₂ and WS₂ of one or more layers. A change of insulator was 1.31 eV off (root mean square), where 0.5 was allowed and predicting no change gives 1.28. The values were 1.0 eV off, and the worst, one each of TiO₂ and ZnO, 2.5 eV. Three changes of channel on silica were 0.95 eV off, against 0.57. Six conduction edges by internal photoemission were from 0.4 eV too low to 1.4 eV too high. These figures are from before hydrogen was tethered to the anions in the melt. The channel's gap, which the barrier for electrons subtracts, is unchecked, as are the density, the permittivity and the bonds.", "properties": {}}, "caveats": ["The barriers rest on the dipoles of the film's faces, which the potential and the assumed amount of hydrogen set, and the standard errors leave that out. The potential feels no long-range field, and nothing keeps a film unpolarised. So a stack's barriers are for the film's middle, between faces whose own can differ by 2 eV. An insulator that is grown on a sheet may meet it quite differently, and its screening of the sheet's gap isn't included.", "A stack has a gap if r²SCAN gives it over 0.3 eV at its one k-point. The others are averaged in, and the mean is unsound if they are the majority.", "By our own rule, a cell is partly crystallised if its cations' strongest Bragg peak is over half a perfect crystal's. Glassy ones have 0.15 to 0.4 of it, and some lie between.", "The hybrid's gaps of these glasses can miss those of real films by about 2 eV either way. Silica's is 9.9 eV against a measured 8.9 (Afanas'ev and Stesmans, 2000).", "The quick quench leaves defects in some films, such as molecules of water, or silicon with under four anions."], "this_stack": {"electron_barrier_ev": -0.519, "hole_barrier_ev": 4.159, "r2scan_gap_at_one_k_point_ev": 0.779}, "mean_of_all_stacks": {"electron_barrier_ev": -0.2, "hole_barrier_ev": 3.839, "percent_with_a_gap": 93.75}, "partly_crystallised": false, "strongest_bragg_peak_of_the_cations": 0.175, "closest_pair_across_without_hydrogen": {"atoms": "Te–O", "angstrom": 2.96}, "hydrogens_on_no_anion": 0, "quench_ps": 15.3, "structure_from_learned_potential": {"lattice_angstrom": [[12.271, 0.0, 0.0], [-6.135, 10.627, 0.0], [0.0, 0.0, 25.661]], "sites_fractional": [["Mo", 0.1343, 0.6664, 0.0659], ["Te", 0.8005, 0.3311, 0.9977], ["Te", 0.8037, 0.3357, 0.1382], ["Mo", 0.3013, 0.0009, 0.0688], ["Te", 0.9678, 0.6668, 0.9959], ["Te", 0.9698, 0.6677, 0.1366], ["Mo", 0.1356, 0.1689, 0.0687], ["Te", 0.8007, 0.8343, 0.9977], ["Te", 0.8044, 0.833, 0.1391], ["Mo", 0.3025, 0.5015, 0.0689], ["Te", 0.9672, 0.1649, 0.9981], ["Te", 0.9695, 0.1683, 0.1388], ["Mo", 0.4679, 0.8328, 0.0697], ["Te", 0.1359, 0.4985, 0.997], ["Te", 0.1334, 0.5012, 0.1371], ["Mo", 0.4688, 0.3373, 0.0691], ["Te", 0.1362, 0.0028, 0.9985], ["Te", 0.1335, 0.0001, 0.1375], ["Mo", 0.637, 0.6681, 0.0688], ["Te", 0.3021, 0.3358, 0.999], ["Te", 0.3019, 0.3345, 0.1395], ["Mo", 0.8031, 0.9995, 0.0697], ["Te", 0.4698, 0.6683, 0.999], ["Te", 0.4704, 0.6672, 0.1394], ["Mo", 0.6361, 0.1677, 0.0697], ["Te", 0.3047, 0.8361, 0.998], ["Te", 0.2974, 0.8301, 0.1371], ["Mo", 0.8029, 0.5007, 0.0672], ["Te", 0.4703, 0.1692, 0.0009], ["Te", 0.4682, 0.1699, 0.138], ["Mo", 0.9683, 0.8336, 0.067], ["Te", 0.6351, 0.5011, 0.9979], ["Te", 0.6386, 0.502, 0.1388], ["Mo", 0.9684, 0.3331, 0.0676], ["Te", 0.6354, 0.9993, 0.0011], ["Te", 0.6354, 0.0, 0.1396], ["O", 0.6739, 0.9649, 0.7769], ["O", 0.5508, 0.0786, 0.717], ["O", 0.9279, 0.2404, 0.8395], ["O", 0.1324, 0.8552, 0.2431], ["O", 0.975, 0.8434, 0.3389], ["Ga", 0.1444, 0.1981, 0.446], ["O", 0.1224, 0.8061, 0.6003], ["Ga", 0.2644, 0.4246, 0.844], ["O", 0.3072, 0.4892, 0.6825], ["O", 0.1647, 0.2705, 0.8725], ["Ga", 0.9206, 0.5136, 0.705], ["O", 0.7025, 0.1949, 0.7993], ["O", 0.8627, 0.7287, 0.6995], ["O", 0.6193, 0.5596, 0.6565], ["O", 0.376, 0.834, 0.4258], ["Ga", 0.8576, 0.527, 0.5035], ["O", 0.7058, 0.8832, 0.4698], ["Ga", 0.0016, 0.8094, 0.5488], ["O", 0.412, 0.0248, 0.8063], ["O", 0.1044, 0.112, 0.3403], ["Al", 0.4125, 0.0341, 0.6831], ["Ga", 0.09, 0.1122, 0.6443], ["O", 0.2666, 0.1722, 0.7993], ["O", 0.6184, 0.2627, 0.5415], ["O", 0.882, 0.5692, 0.7653], ["O", 0.9226, 0.7323, 0.8356], ["O", 0.1495, 0.3171, 0.3983], ["Ga", 0.3596, 0.8416, 0.4931], ["O", 0.4336, 0.0012, 0.2249], ["O", 0.4875, 0.8303, 0.706], ["O", 0.0745, 0.4925, 0.577], ["Al", 0.713, 0.6674, 0.5214], ["Ga", 0.752, 0.1188, 0.352], ["O", 0.9891, 0.0472, 0.4395], ["O", 0.4262, 0.4436, 0.8352], ["O", 0.2664, 0.1419, 0.4431], ["Ga", 0.6461, 0.9264, 0.5314], ["Ga", 0.3033, 0.323, 0.5514], ["O", 0.1702, 0.3536, 0.7816], ["O", 0.1533, 0.1902, 0.7104], ["O", 0.8273, 0.0125, 0.5478], ["Ga", 0.934, 0.3774, 0.6126], ["Al", 0.4012, 0.6546, 0.7082], ["Ga", 0.2392, 0.6622, 0.8097], ["Ga", 0.5914, 0.3873, 0.5671], ["O", 0.0705, 0.528, 0.8242], ["O", 0.1801, 0.2834, 0.5061], ["Ga", 0.4085, 0.2141, 0.4035], ["Ga", 0.5745, 0.4085, 0.6908], ["O", 0.8149, 0.5285, 0.4341], ["Ga", 0.202, 0.0726, 0.7323], ["O", 0.3213, 0.5924, 0.8511], ["O", 0.6057, 0.7491, 0.8652], ["O", 0.8418, 0.8543, 0.7866], ["O", 0.2469, 0.6704, 0.6314], ["O", 0.6194, 0.6054, 0.4643], ["O", 0.2076, 0.304, 0.2829], ["Ga", 0.4929, 0.9326, 0.7607], ["Al", 0.0437, 0.2066, 0.8136], ["O", 0.8508, 0.4481, 0.6425], ["O", 0.692, 0.5767, 0.3516], ["Al", 0.1835, 0.1292, 0.8642], ["Ga", 0.7716, 0.5029, 0.3111], ["Ga", 0.9619, 0.9845, 0.3693], ["Ga", 0.4969, 0.0922, 0.5504], ["O", 0.3749, 0.2532, 0.3372], ["O", 0.6713, 0.359, 0.7291], ["O", 0.2682, 0.6071, 0.2529], ["Ga", 0.0382, 0.7609, 0.2974], ["O", 0.3408, 0.2119, 0.8957], ["O", 0.8759, 0.4561, 0.3406], ["O", 0.0906, 0.975, 0.5263], ["O", 0.1014, 0.9781, 0.6694], ["Al", 0.6657, 0.8622, 0.404], ["O", 0.334, 0.5565, 0.4608], ["Ga", 0.019, 0.8014, 0.6593], ["O", 0.0537, 0.6785, 0.6922], ["Ga", 0.3405, 0.6272, 0.5273], ["O", 0.26, 0.6422, 0.7389], ["O", 0.899, 0.3588, 0.7408], ["O", 0.8351, 0.2312, 0.5753], ["Ga", 0.7566, 0.7292, 0.6462], ["Ga", 0.5552, 0.1504, 0.8374], ["Ga", 0.2004, 0.4985, 0.629], ["O", 0.6522, 0.7057, 0.5758], ["O", 0.899, 0.1238, 0.3425], ["O", 0.7461, 0.245, 0.3902], ["O", 0.4235, 0.0568, 0.6148], ["O", 0.0436, 0.4806, 0.4087], ["O", 0.277, 0.5774, 0.3535], ["Ga", 0.549, 0.7027, 0.3024], ["Ga", 0.5074, 0.967, 0.2781], ["O", 0.7258, 0.0183, 0.8868], ["O", 0.6708, 0.5592, 0.7859], ["O", 0.4891, 0.6861, 0.6468], ["O", 0.0756, 0.3982, 0.3036], ["Ga", 0.2226, 0.7356, 0.692], ["Ga", 0.4127, 0.2874, 0.8294], ["Ga", 0.9463, 0.2277, 0.7002], ["O", 0.5284, 0.3141, 0.6316], ["O", 0.998, 0.6594, 0.5267], ["O", 0.3751, 0.8943, 0.3274], ["O", 0.0236, 0.0625, 0.8395], ["O", 0.3108, 0.8953, 0.7142], ["Ga", 0.7976, 0.9447, 0.7433], ["Ga", 0.6505, 0.4989, 0.4198], ["O", 0.4824, 0.7999, 0.2786], ["Al", 0.5163, 0.5232, 0.7796], ["O", 0.1277, 0.6799, 0.3182], ["Ga", 0.0448, 0.512, 0.3356], ["Al", 0.7426, 0.2336, 0.5238], ["O", 0.9257, 0.1214, 0.7564], ["O", 0.2626, 0.1025, 0.2493], ["Ga", 0.8012, 0.746, 0.3219], ["O", 0.9448, 0.1131, 0.6434], ["O", 0.419, 0.8115, 0.813], ["O", 0.5815, 0.3245, 0.4119], ["O", 0.9015, 0.7884, 0.607], ["O", 0.785, 0.1684, 0.674], ["Ga", 0.8627, 0.4057, 0.4147], ["Al", 0.809, 0.0883, 0.608], ["O", 0.5732, 0.117, 0.9037], ["O", 0.4417, 0.3953, 0.735], ["Al", 0.6114, 0.2361, 0.3554], ["Ga", 0.9228, 0.3775, 0.8142], ["Ga", 0.9893, 0.6258, 0.8288], ["Al", 0.5913, 0.8485, 0.6556], ["Ga", 0.5034, 0.5722, 0.6061], ["O", 0.8361, 0.448, 0.8479], ["O", 0.8626, 0.7904, 0.5031], ["Ga", 0.2662, 0.3539, 0.7238], ["O", 0.6978, 0.7506, 0.2735], ["O", 0.4753, 0.4421, 0.5581], ["O", 0.3649, 0.1941, 0.547], ["Al", 0.2383, 0.1811, 0.2988], ["Ga", 0.1956, 0.4829, 0.4151], ["O", 0.8716, 0.6495, 0.2774], ["O", 0.3511, 0.1362, 0.6939], ["Ga", 0.0643, 0.2504, 0.3324], ["O", 0.8466, 0.3701, 0.4891], ["O", 0.05, 0.3667, 0.6596], ["Ga", 0.3624, 0.1794, 0.6222], ["O", 0.4843, 0.642, 0.7657], ["Al", 0.4762, 0.7115, 0.8273], ["Ga", 0.8817, 0.9495, 0.4943], ["O", 0.6156, 0.3572, 0.3087], ["Ga", 0.3041, 0.7234, 0.3143], ["O", 0.4716, 0.1049, 0.3843], ["O", 0.466, 0.4462, 0.3977], ["O", 0.7335, 0.86, 0.6803], ["O", 0.5668, 0.3065, 0.8297], ["Ga", 0.7088, 0.2231, 0.7229], ["Al", 0.462, 0.9569, 0.3859], ["O", 0.2417, 0.2354, 0.6153], ["O", 0.6444, 0.962, 0.6066], ["O", 0.7938, 0.8672, 0.3713], ["O", 0.4743, 0.7976, 0.5259], ["Ga", 0.2518, 0.057, 0.5073], ["Ga", 0.7187, 0.4339, 0.7978], ["O", 0.6215, 0.9731, 0.3834], ["Ga", 0.2633, 0.4727, 0.2923], ["O", 0.1579, 0.9715, 0.8708], ["O", 0.123, 0.9267, 0.7707], ["O", 0.7275, 0.5307, 0.5397], ["Ga", 0.4997, 0.4249, 0.3279], ["O", 0.6245, 0.0696, 0.5159], ["O", 0.4436, 0.5249, 0.293], ["O", 0.3595, 0.9888, 0.5084], ["Ga", 0.8306, 0.6985, 0.7689], ["Ga", 0.2418, 0.929, 0.8202], ["O", 0.544, 0.7181, 0.3785], ["Ga", 0.7704, 0.0955, 0.8237], ["O", 0.6327, 0.122, 0.3065], ["Ga", 0.1254, 0.6651, 0.5753], ["O", 0.1679, 0.7579, 0.8295], ["O", 0.2336, 0.6909, 0.5188], ["Ga", 0.0028, 0.9063, 0.8235], ["Ga", 0.4795, 0.5881, 0.4256], ["O", 0.3205, 0.5098, 0.5764], ["H", 0.2044, 0.0116, 0.2463], ["H", 0.2085, 0.8513, 0.2389], ["H", 0.396, 0.0493, 0.2384], ["H", 0.3432, 0.6516, 0.2317], ["H", 0.6789, 0.9273, 0.882], ["H", 0.6197, 0.0711, 0.9031], ["H", 0.3747, 0.1645, 0.9123], ["H", 0.6842, 0.7741, 0.8475]]}, "structure_after_r2scan": {"lattice_angstrom": [[12.271, 0.0, 0.0], [-6.135, 10.627, 0.0], [0.0, 0.0, 25.661]], "sites_fractional": [["Mo", 0.1155, 0.6759, 0.0672], ["Te", 0.7809, 0.3403, 0.9988], ["Te", 0.7854, 0.3461, 0.1414], ["Mo", 0.2817, 0.0085, 0.0704], ["Te", 0.9477, 0.6751, 0.9977], ["Te", 0.95, 0.6764, 0.1377], ["Mo", 0.1189, 0.1816, 0.07], ["Te", 0.7834, 0.8445, 0.9981], ["Te", 0.7864, 0.8426, 0.141], ["Mo", 0.2823, 0.5097, 0.0698], ["Te", 0.9498, 0.176, 0.9996], ["Te", 0.9515, 0.1785, 0.1404], ["Mo", 0.4485, 0.843, 0.0708], ["Te", 0.1152, 0.5074, 0.9984], ["Te", 0.1137, 0.5102, 0.1383], ["Mo", 0.4496, 0.3488, 0.0706], ["Te", 0.1176, 0.014, 1.0], ["Te", 0.1136, 0.01, 0.1386], ["Mo", 0.6207, 0.6794, 0.0698], ["Te", 0.2848, 0.3472, 0.9995], ["Te", 0.2833, 0.3463, 0.1413], ["Mo", 0.7867, 0.008, 0.0709], ["Te", 0.4508, 0.6781, 0.0003], ["Te", 0.4513, 0.6763, 0.1391], ["Mo", 0.6205, 0.179, 0.0722], ["Te", 0.2852, 0.8454, 0.9986], ["Te", 0.2783, 0.8381, 0.1382], ["Mo", 0.7824, 0.5077, 0.0689], ["Te", 0.453, 0.1791, 0.0044], ["Te", 0.4494, 0.18, 0.1396], ["Mo", 0.9479, 0.8431, 0.0682], ["Te", 0.6163, 0.511, 0.9992], ["Te", 0.6195, 0.5125, 0.1403], ["Mo", 0.9471, 0.3423, 0.0694], ["Te", 0.6186, 0.0099, 0.0039], ["Te", 0.6192, 0.0087, 0.1409], ["O", 0.6802, 0.966, 0.7761], ["O", 0.5551, 0.0746, 0.7156], ["O", 0.9273, 0.2327, 0.8377], ["O", 0.1326, 0.8541, 0.242], ["O", 0.9808, 0.8437, 0.3395], ["Ga", 0.1498, 0.1977, 0.4449], ["O", 0.1274, 0.8043, 0.5997], ["Ga", 0.265, 0.4201, 0.8441], ["O", 0.3104, 0.4864, 0.6817], ["O", 0.164, 0.2648, 0.8707], ["Ga", 0.9219, 0.5081, 0.7039], ["O", 0.7032, 0.1917, 0.7992], ["O", 0.8678, 0.7275, 0.6988], ["O", 0.6256, 0.5582, 0.6556], ["O", 0.3857, 0.8332, 0.4261], ["Ga", 0.8627, 0.5253, 0.5033], ["O", 0.7099, 0.8818, 0.47], ["Ga", 0.0069, 0.8083, 0.5483], ["O", 0.415, 0.0198, 0.804], ["O", 0.1116, 0.1137, 0.3444], ["Al", 0.4162, 0.0303, 0.6823], ["Ga", 0.0961, 0.1099, 0.6436], ["O", 0.269, 0.1679, 0.7994], ["O", 0.6242, 0.2619, 0.5415], ["O", 0.885, 0.5656, 0.7635], ["O", 0.9258, 0.7275, 0.834], ["O", 0.1512, 0.3177, 0.3994], ["Ga", 0.3653, 0.8401, 0.493], ["O", 0.4281, 0.0003, 0.2262], ["O", 0.4906, 0.8273, 0.706], ["O", 0.0787, 0.4905, 0.5761], ["Al", 0.7183, 0.6669, 0.521], ["Ga", 0.7567, 0.1181, 0.3508], ["O", 0.9942, 0.0461, 0.4404], ["O", 0.427, 0.4406, 0.8336], ["O", 0.2721, 0.1417, 0.443], ["Ga", 0.6505, 0.9238, 0.5318], ["Ga", 0.3093, 0.3234, 0.5513], ["O", 0.1727, 0.35, 0.7807], ["O", 0.1607, 0.1885, 0.7091], ["O", 0.8317, 0.0101, 0.548], ["Ga", 0.9384, 0.3746, 0.6113], ["Al", 0.4041, 0.6517, 0.7077], ["Ga", 0.2406, 0.6567, 0.8086], ["Ga", 0.5981, 0.387, 0.5672], ["O", 0.0719, 0.5221, 0.822], ["O", 0.1869, 0.2809, 0.5057], ["Ga", 0.4147, 0.2129, 0.4035], ["Ga", 0.5795, 0.4069, 0.6904], ["O", 0.8194, 0.5278, 0.4344], ["Ga", 0.208, 0.0711, 0.7326], ["O", 0.3221, 0.5877, 0.8497], ["O", 0.6085, 0.744, 0.8634], ["O", 0.8452, 0.8508, 0.7857], ["O", 0.2511, 0.6675, 0.6305], ["O", 0.6235, 0.6045, 0.4645], ["O", 0.2111, 0.303, 0.2854], ["Ga", 0.4969, 0.93, 0.7607], ["Al", 0.0458, 0.2009, 0.8131], ["O", 0.853, 0.443, 0.6411], ["O", 0.6965, 0.5751, 0.3518], ["Al", 0.1843, 0.1234, 0.8654], ["Ga", 0.7748, 0.5014, 0.3099], ["Ga", 0.9677, 0.9821, 0.3701], ["Ga", 0.501, 0.0918, 0.5495], ["O", 0.3804, 0.2529, 0.3378], ["O", 0.6759, 0.3557, 0.7278], ["O", 0.2713, 0.6058, 0.2541], ["Ga", 0.0434, 0.7615, 0.2968], ["O", 0.3416, 0.2104, 0.8951], ["O", 0.8798, 0.4568, 0.3405], ["O", 0.0973, 0.9739, 0.5267], ["O", 0.1069, 0.9758, 0.6687], ["Al", 0.6705, 0.8616, 0.4039], ["O", 0.3384, 0.5555, 0.4605], ["Ga", 0.0241, 0.7997, 0.659], ["O", 0.0554, 0.6725, 0.6898], ["Ga", 0.3451, 0.625, 0.5268], ["O", 0.2619, 0.6381, 0.7376], ["O", 0.9005, 0.3531, 0.7398], ["O", 0.8394, 0.2282, 0.5746], ["Ga", 0.7626, 0.7291, 0.6457], ["Ga", 0.5547, 0.1486, 0.8364], ["Ga", 0.2044, 0.4957, 0.6284], ["O", 0.6577, 0.7053, 0.5755], ["O", 0.9036, 0.1225, 0.3424], ["O", 0.7521, 0.2448, 0.3895], ["O", 0.4285, 0.0553, 0.6141], ["O", 0.0482, 0.4832, 0.4086], ["O", 0.2823, 0.5777, 0.3537], ["Ga", 0.5529, 0.7028, 0.3014], ["Ga", 0.5084, 0.9671, 0.2765], ["O", 0.7168, 0.0128, 0.8883], ["O", 0.6741, 0.5559, 0.7838], ["O", 0.4934, 0.6839, 0.6465], ["O", 0.0792, 0.3981, 0.3049], ["Ga", 0.2246, 0.7316, 0.6911], ["Ga", 0.4138, 0.2848, 0.8307], ["Ga", 0.9518, 0.2247, 0.6995], ["O", 0.5333, 0.3129, 0.6311], ["O", 0.0031, 0.6584, 0.5261], ["O", 0.3786, 0.8945, 0.328], ["O", 0.025, 0.0567, 0.8391], ["O", 0.3121, 0.8915, 0.7122], ["Ga", 0.8038, 0.9444, 0.7435], ["Ga", 0.655, 0.4984, 0.4197], ["O", 0.4865, 0.8011, 0.2799], ["Al", 0.5193, 0.5201, 0.7788], ["O", 0.1332, 0.6809, 0.3184], ["Ga", 0.0484, 0.5133, 0.335], ["Al", 0.747, 0.2313, 0.5232], ["O", 0.9358, 0.118, 0.7541], ["O", 0.2642, 0.0982, 0.2527], ["Ga", 0.8064, 0.7449, 0.3225], ["O", 0.9519, 0.1126, 0.6419], ["O", 0.4212, 0.8069, 0.8119], ["O", 0.5871, 0.3242, 0.4123], ["O", 0.907, 0.787, 0.6064], ["O", 0.7897, 0.1635, 0.6736], ["Ga", 0.8675, 0.4056, 0.4141], ["Al", 0.8136, 0.0861, 0.6082], ["O", 0.5637, 0.1196, 0.9036], ["O", 0.4461, 0.3944, 0.7332], ["Al", 0.6166, 0.235, 0.3547], ["Ga", 0.9242, 0.3713, 0.8137], ["Ga", 0.9916, 0.6205, 0.8275], ["Al", 0.5955, 0.8465, 0.656], ["Ga", 0.5098, 0.5714, 0.606], ["O", 0.839, 0.4445, 0.846], ["O", 0.8678, 0.7897, 0.5028], ["Ga", 0.2701, 0.3518, 0.7237], ["O", 0.7042, 0.7539, 0.2751], ["O", 0.4815, 0.4412, 0.5581], ["O", 0.372, 0.1931, 0.5463], ["Al", 0.2417, 0.18, 0.3007], ["Ga", 0.1998, 0.4846, 0.4145], ["O", 0.8756, 0.6505, 0.2787], ["O", 0.3565, 0.1337, 0.6935], ["Ga", 0.0678, 0.2503, 0.3332], ["O", 0.8511, 0.3684, 0.4887], ["O", 0.0535, 0.365, 0.659], ["Ga", 0.3679, 0.1778, 0.6219], ["O", 0.4857, 0.6379, 0.7649], ["Al", 0.4775, 0.7068, 0.8272], ["Ga", 0.8856, 0.9483, 0.4942], ["O", 0.6196, 0.3562, 0.309], ["Ga", 0.31, 0.7242, 0.3138], ["O", 0.4777, 0.1045, 0.3848], ["O", 0.4706, 0.4458, 0.3978], ["O", 0.7377, 0.8577, 0.6804], ["O", 0.5679, 0.3047, 0.827], ["Ga", 0.7127, 0.2184, 0.7227], ["Al", 0.4683, 0.9562, 0.3854], ["O", 0.2479, 0.2339, 0.6145], ["O", 0.6491, 0.959, 0.6067], ["O", 0.7997, 0.8661, 0.3729], ["O", 0.4789, 0.7951, 0.5263], ["Ga", 0.2575, 0.0569, 0.5068], ["Ga", 0.7209, 0.4305, 0.7967], ["O", 0.6279, 0.9737, 0.3839], ["Ga", 0.2671, 0.472, 0.2921], ["O", 0.1603, 0.9658, 0.8697], ["O", 0.1262, 0.9233, 0.7697], ["O", 0.7335, 0.5306, 0.5398], ["Ga", 0.5034, 0.4245, 0.3277], ["O", 0.6288, 0.0674, 0.516], ["O", 0.4482, 0.5248, 0.2936], ["O", 0.3638, 0.9869, 0.5077], ["Ga", 0.8347, 0.6957, 0.7682], ["Ga", 0.245, 0.9247, 0.8197], ["O", 0.5497, 0.7177, 0.3784], ["Ga", 0.7667, 0.0903, 0.8264], ["O", 0.6358, 0.1205, 0.3065], ["Ga", 0.1304, 0.6636, 0.5746], ["O", 0.1691, 0.7528, 0.8264], ["O", 0.2389, 0.6896, 0.5184], ["Ga", 0.0066, 0.9018, 0.8236], ["Ga", 0.484, 0.5878, 0.4251], ["O", 0.324, 0.5065, 0.5757], ["H", 0.201, 0.0101, 0.2459], ["H", 0.2122, 0.8565, 0.2381], ["H", 0.3905, 0.0486, 0.2402], ["H", 0.336, 0.6443, 0.2274], ["H", 0.6743, 0.9216, 0.8844], ["H", 0.604, 0.0686, 0.907], ["H", 0.3819, 0.1775, 0.9181], ["H", 0.6888, 0.7727, 0.8468]]}, "definitions": "The barrier for holes is the channel's valence edge less the insulator's, and that for electrons is the insulator's conduction edge less the channel's. By our own rule, the glass's valence edge passes over one filled level for every 20 anions, which in oxides usually puts it 0.2 to 0.7 eV under the highest, and with nitrogen can put it further. Its conduction edge passes over up to as many empty levels that are spread over fewer than ten atoms.", "run_times": ["r²SCAN and HSE06 on the channel in our DFT code, 2 runs (3 to 12 atoms): 17 to 235 s each on 16 vCPUs (AMD EPYC, Intel Xeon).", "melt, quench and vibrations of the glass with PET-MAD, 6 runs (125 atoms): 2,249 to 2,821 s each on 4 vCPUs (AMD EPYC).", "r²SCAN relaxation of the glass in our DFT code, 6 runs (125 atoms): 115 to 425 s each on 16 vCPUs (AMD EPYC, Intel Xeon).", "levels of the glass in our DFT code, once with HSE06 and twice with dielectric-dependent PBE0, 6 runs (125 atoms): 427 to 849 s each on 16 vCPUs (AMD EPYC, Intel Xeon).", "melt and quench of the film with PET-MAD, 16 runs (187 atoms): 1,332 to 4,235 s each on 4 vCPUs (AMD EPYC, Intel Xeon).", "relaxation of the sheet on the film with PET-MAD and D3, 16 runs (223 atoms): 534 to 2,017 s each on 4 vCPUs (AMD EPYC).", "r²SCAN+rVV10 relaxation of the stack in our DFT code, 16 runs (223 atoms): 117 to 391 s each on 16 vCPUs (AMD EPYC, Intel Xeon)."]}